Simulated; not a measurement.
{"formula": "Y3InC", "space_group": "Pm-3m", "property": "optical response and colour of a metal", "method": {"name": "r²SCAN", "program": "dft", "known_error": "In our tests on 21 metals, its reflectance near 633 nm missed the measured one by 4 percentage points in the median, but by 19 to 28 in copper, TiN and AuAl₂, and in an earlier test by 38 in VN."}, "notes": ["The spectrum is that of independent particles, without local fields or spin–orbit coupling. The free electrons' damping isn't calculated, but taken as 0.1 eV. The transitions between bands are smeared by 0.1 eV, and their lifetimes, which would smooth peaks and dips, are left out.", "A reflectance is a flat surface's at normal incidence, and the colour is that of its mirror reflection in daylight. They and ε are means over polarisations. The film is free-standing and has that mean ε, and the sunlight is AM1.5G. The sphere is far smaller than the wavelength, and a value for a range is a mean over photon energy."], "caution": "Some of these results are doubtful; see the notes after them.", "values": {"unscreened_plasma_energy_of_free_electrons_eV": null, "lowest_plasmon_eV": null, "interband_onset_eV": null, "reflectance_percent": {"450 nm": 53, "550 nm": 44, "633 nm": 45, "650 nm": 45}, "permittivity_at_633_nm": {"ε1": 9.7, "ε2": 16}, "interband_ε2": {"0.5 eV": 23, "0.75 eV": 18, "1 eV": 15, "1.25 eV": 14, "1.5 eV": 15, "2 eV": 16, "3 eV": 16, "5 eV": 7.2}, "colour_CIELAB": {"L*": 72, "a*": 4, "b*": -8, "C*": 9}, "sunlight_absorbed_by_an_opaque_piece_percent": 55, "daylight_through_a_10_nm_film_percent": 28, "absorption_of_a_small_sphere_in_water_um2_per_um3": {"400 to 700 nm": 12, "700 to 1350 nm": 4.4}, "mean_interband_ε2_from_800_to_2500_nm": 16}, "structure": {"cell": {"a": 4.919}, "sites": [["Y", "3c", 0, 0.5, 0.5], ["In", "1a", 0, 0, 0], ["C", "1b", 0.5, 0.5, 0.5]], "relaxed_in": "r²SCAN", "starting_structure": "a calculated one from the Materials Project"}, "ground_state": {"method": "r²SCAN", "program": "dft", "energy_above_hull_meV_per_atom": 0, "magnetic_order": "none"}, "notes_on_the_results": {"notes": ["In this method it is a semimetal, whose few free carriers depend on how the Fermi level is smeared. Their plasma energy comes out about 0.8 eV, which is too rough to count as a value, and the plasmon gets none either.", "Up to 8 eV, the mean ε₂ of the transitions between bands has local peaks of 22 at 2.8 eV and 4.9 at 6.5 eV. It is already over 1 at 0.3 eV, the lowest energy that is looked at, so no onset is given.", "Between 0.5 and 5 eV, a small sphere of it in water absorbs with its most prominent peak at 4.04 eV, where its cross-section for each volume is 51 μm² per μm³ and ε is −1.1 + 7.7i. By 5 eV that cross-section has risen further, to 72. The sphere's plasmon needs ε₁ near −3.5 and a small ε₂.", "The remaining notes are on the crystal's structure and ground state.", "The ground state's bands, in r²SCAN, touch or overlap only slightly, and that functional can close a real gap."]}, "run_times": {"this_property": ["r²SCAN single point with independent-particle optics (5 atoms, 500 k-points, 49 empty bands): 94 s on 4 vCPUs (AMD EPYC)."]}}